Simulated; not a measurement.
{"series": "MoF5* → MoF4* + F* on Mo₃Si(110)", "what_changes": "the layer that covers the face", "about": "These values are gathered from the members' own records, and the series may have further members that aren't given here. A pair of members is compared in the methods that have both. The methods disagree on it if two put it in opposite orders, each by more than any stated margin, and it's otherwise too close to tell if one is within that margin. Signs are counted likewise. A percentage is null where the mean size is within the margin. Agreement between methods doesn't show that they're right.", "quantities": [{"quantity": "the top above the free molecule, in eV", "methods_and_checks": ["Plane-wave PAW DFT. rev-vdW-DF2 made the structures and vibrations, from starts that learned potentials proposed, and r²SCAN+rVV10, optB88-vdW and RPBE are single points on those structures. optB88-vdW is close kin to rev-vdW-DF2, so their agreement shows little. RPBE has no dispersion, so it binds large fragments too weakly, to the slab and to each other. A star marks what is adsorbed. Energies are electronic, with no zero-point energy unless they say so. PET-MAD ran with D3 dispersion. A covered cell keeps its whole layer, and no barrier to getting through that is counted. Against 15 barriers of small molecules on Ru, Rh, Ir and NiAl, derived from measurements (three are those of functionals that match molecular beams, one of them RPBE), the mean absolute error was 0.41 eV (46% of the mean size) in rev-vdW-DF2, 0.50 (55%) in r²SCAN+rVV10, 0.35 (39%) in optB88-vdW and 0.16 (18%) in RPBE. On average rev-vdW-DF2 put the 7 from the gas 0.56 eV (77%) too low, the 5 splittings on the surface 0.29 eV (31%) too low and the 3 recombinations 0.28 eV (22%) too high. In rev-vdW-DF2, 29 differences between them of over 0.2 eV (0.87 on average) were 58% off, and 86% had the right sign. So rev-vdW-DF2 missed our pass mark (0.2 eV and 25%, with differences under 50% off and 85% right in sign). RPBE met it. Trends between faces are barely tested. No measured case had a halogen, a precursor or a large ligand, or was on Mo or a silicide. That check is of clean faces. Among spectators only two values were checked, water's binding among O on Ru and CO's barrier to burning among O on Rh (with 0.44 of a layer, against the measured 0.5), and the mean absolute error was 0.18 eV (20% of the mean size) in rev-vdW-DF2, 0.33 (37%) in r²SCAN+rVV10, 0.18 (21%) in optB88-vdW and 0.27 (30%) in RPBE. These are too few for a pass."], "members": [{"member": "none", "rev-vdW-DF2": -2.69, "r²SCAN+rVV10": -2.9, "optB88-vdW": -2.7, "RPBE": -1.36}, {"member": "N(CH3)2*, 4 in the cell, or 3.0 a nm²", "note": "Its own record lists doubts. ", "rev-vdW-DF2": -2.28, "r²SCAN+rVV10": -2.45, "optB88-vdW": -2.47, "RPBE": -0.68}, {"member": "I*, 7 in the cell, or 5.2 a nm²", "note": "Its own record lists doubts.", "rev-vdW-DF2": -1.64, "r²SCAN+rVV10": -2.05, "optB88-vdW": -1.69, "RPBE": 0.27}, {"member": "CH3*, 8 in the cell, or 5.9 a nm²", "note": "Its own record lists doubts. ", "rev-vdW-DF2": -1.67, "r²SCAN+rVV10": -1.97, "optB88-vdW": -1.77, "RPBE": 0.78}, {"member": "Cl*, 10 in the cell, or 7.4 a nm²", "note": "Its own record lists doubts. ", "rev-vdW-DF2": -0.63, "r²SCAN+rVV10": -0.9, "optB88-vdW": -0.59, "RPBE": 1.62}, {"member": "Si*, 12 in the cell, or 8.9 a nm²", "note": "Its own record lists doubts.", "rev-vdW-DF2": -1.66, "r²SCAN+rVV10": -2.08, "optB88-vdW": -1.74, "RPBE": -0.63}, {"member": "F*, 20 in the cell, or 14.8 a nm²", "note": "On the lowest proposed path DFT couldn't converge this step's saddle, so the barrier is only an estimate, which may be too high or too low. Its own record lists doubts. ", "r²SCAN+rVV10": 0.29, "optB88-vdW": 0.74, "RPBE": 2.76}, {"member": "H*, 20 in the cell, or 14.8 a nm²", "note": "Its own record lists doubts. ", "rev-vdW-DF2": -2.24, "r²SCAN+rVV10": -2.75, "optB88-vdW": -2.14, "RPBE": -0.85}, {"member": "Mo*, 24 in the cell, or 17.7 a nm²", "note": "Its own record lists doubts.", "rev-vdW-DF2": -5.76, "r²SCAN+rVV10": -6.41, "optB88-vdW": -5.83, "RPBE": -4.38}, {"member": "Si*, 24 in the cell, or 17.7 a nm²", "note": "Its own record lists doubts.", "r²SCAN+rVV10": -1.96, "optB88-vdW": -1.76, "RPBE": -0.43}]}]}